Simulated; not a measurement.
{"film": "amorphous In–Ga–Zn oxide (In:Ga:Zn = 4:1:1)", "defect": "one N in place of an O", "series": "N atoms in place of O in amorphous In–Ga–Zn oxide (In:Ga:Zn = 4:1:1), from site to site", "method": "Plane-wave PAW DFT in our DFT code, at the one k-point (¼, ¼, ¼) and at the film's own fixed lattice. r²SCAN found the structures, with the middle of a smooth cutoff at 330 eV in the searches and then at 540 eV. HSE06, DD-PBE0 and HISS are single points at those structures, at 510 eV. DD-PBE0 has 1/ε∞ = 0.257 of exact exchange, by the film's calculated ε∞, and HISS is a double range-separated hybrid. An even number of electrons was relaxed without spin, and then tested for a lower magnetic state in r²SCAN, but not in the hybrids. \"HSE06, relaxed\" is no single point, but has each structure converged again in HSE06. At each charge DFT relaxed starting structures about the site. Where a first round of those gave a form of the wanted sort, with an even number of electrons, a learned potential proposed more. The lowest form of that sort was taken, which needn't be the lowest in the cell. Where hops were searched, it then settled, step by step, into any lower minimum that it reaches with its charge kept, either over less than 0.2 eV or, if that minimum is no hop away, by a way no higher than its lowest hop. The film wasn't annealed about it. At −1 it's the ion N³⁻ at the chosen O's site, or within 2.5 Å of it. At 0 that N has one hole, and at +1 it's bonded to a neighbouring O, wherever the two then lie. A lone N with two holes, or one that is bonded to several O, wasn't searched. A single hole counts as trapped if two atoms have at least 0.45 of its spin in r²SCAN, by Hirshfeld's moments. r²SCAN tends to spread a hole, and to distort the film too little about it. It may find none where a hybrid would, and the hybrids' single points may bind one too weakly. That, or a missed form, would make the correlation energy U too low. A formation energy has the Fermi level at the same method's conduction edge, counts N from ½N₂ and O from ½O₂ at rest, and has Kumagai and Oba's correction for a charge's images. A level (q/q′) is the Fermi level at which those charges' lowest forms tie. Unless they say otherwise, levels are counted from the same method's conduction edge in the perfect cell, with its atoms at rest, so a positive one is in the band. The valence edge is that cell's highest filled level, and a level under it means that the holes would rather be in the band. Two charges' forms may lie at different places, and what is calculated from both then includes the energy of that move. The edges are from a 2×2×2 mesh through Γ. Electrons that spread over more than a quarter of the atoms are the band's, and give no value. Atoms' charges and spins, lengths and harmonic wavenumbers are r²SCAN's, the last with all but the defect's own atoms held. A free energy adds the ideal gases, those atoms' modes and an O₂'s spin states, less the chosen O's three modes for each O of the film that those atoms include or replace, and no other change in the film's vibrations or edges. To see whether the glass itself had relaxed, each of r²SCAN's forms was undone and relaxed, which can miss a gain. A form one hop away wasn't, and may include one. It's the end of a hop that was recorded, and others may end lower. In, Ga and Zn count as bonded to O, F or N within 2.65, 2.35 and 2.5 Å, and to Cl within 0.35 more. Two anions are bonded within 2.1 Å, or 2.3 with Cl. A metal's count of O leaves out an added O₂. Its bond to O is broken or made if it passes that length by 0.15 Å on both sides. Coordinates are in Å from the middle of the defect's anions, or from the O that has most of a lone hole, as are a form's distances to the chosen site and to other forms. The film's change leaves out any atom that is added or taken out, with its bonds.", "film's_making": "The film is modelled by 7 cubic, periodic and stoichiometric cells of 174 atoms, with no surface and no hydrogen of their own. A learned potential cooled each from a melt, at 10 K/ps from 1,900 to 700 K, at no pressure. 1 more of this film's cells was dropped for beginning to crystallise. r²SCAN relaxed the cells to zero pressure, though a cube keeps a shear stress of about 1 GPa, and aged them: it put a vacancy (neutral, and +2) or a proton at each O, or a hydride beside each metal atom, relaxed, undid that and relaxed again, and kept any form that was over 0.04 eV lower with no O–O or metal–metal bond. A wider search can still find lower ones. A sputtered or ALD film isn't made so, and its structure may differ.", "known_errors": "At 30 sites of ten such defects in three compositions, r²SCAN's search was repeated with up to twice the starts and other random shakes. Of their 55 forms, 51 kept their energy within 0.05 eV. The other four differed by 0.3 to 0.5 eV (20 to 35% of r²SCAN's mean gap), two each way, so a search can miss a lower form. In cells four times as large, relaxed again in r²SCAN at the lower cutoff and with no new search, 55 formation energies moved by 0.13 eV, and 39 levels by 0.12 (root mean squares; both about 9% of that gap). Those of charged added O, of two holes and of two trapped electrons moved by up to 0.5. At the same structures, 16 r²SCAN levels differed in VASP by 0.04 eV, and 47 formation energies by 0.08 (root mean squares; 3 and 6% of that gap). From each method's conduction edge, 27 two-electron levels of added O, and of N, F or Cl in an O's place, lay on average 0.60 eV higher in r²SCAN than in the RPA with G₀W₀'s edge, and 0.42 higher in HSE06 (20 and 14% of G₀W₀'s gap). DD-PBE0's and HISS's differed from the RPA's by 2 and 4% of it (root mean squares).", "lab_check": "No energy or level of this defect in an amorphous film was compared with a measurement, so those and their trends with composition are unchecked. In crystals, the enthalpies of making Zn₃N₂, GaN and InN from their metals' oxides and N₂, with O₂ given off, were compared with measured ones, at 298 K and with r²SCAN's harmonic modes. HSE06's were 8% too low (0.39 eV for each N; a root mean square), which misses our bar of 0.2 eV, DD-PBE0's 8%, r²SCAN's 6% and HISS's 3%. HSE06's changes between metals were off by 22% of the measured changes, within our bar of 50%. In crystalline ZnO, the (0/−1) level's depth under the conduction edge was compared with a measured optical threshold. HSE06's was 45% too shallow (0.95 eV), which misses our bar of 0.3 eV, r²SCAN's 72%, DD-PBE0's 30% and HISS's 27%, though a threshold can overstate a level's depth. There HSE06 puts most of the neutral form's hole on N, as is observed. The level's change between oxides is unchecked. HSE06's gap of amorphous InGaZnO₄ is 21% under measured ones, and DD-PBE0's and HISS's are 8 to 9% over.", "cell": {"atoms": "In48 Ga12 Zn12 O102", "side_Å": 13.24, "film's_density_g/cm³": 6.37}, "site": "cell 7, site 169 (In4), an O that was chosen at random, apart from its cell's others, though its defect then led to a lower form of the cell", "that_O_in_the_perfect_film": {"its_metals_(and_how_many_O_each_has)": "In at 2.14 Å (6 O), In at 2.18 Å (6 O), In at 2.24 Å (5 O), In at 2.40 Å (5 O)", "Bader_charge_e": -1.29, "electron's_potential_energy_over_the_mean_at_O_eV": 0.02, "atoms_within_3.5_Å_of_it_xyz": "O 0.00 0.00 0.00; In -1.76 1.07 -0.58; In -0.94 -0.51 1.89; In -0.10 -1.54 -1.62; In 2.26 0.52 -0.65; O -2.14 -0.83 -1.58; O 1.61 -0.62 -2.30; O 2.68 0.36 1.39; O -2.88 0.20 0.99; O -0.54 1.49 2.64; O 0.61 -1.60 2.73; O 0.60 -3.17 -0.40; Ga -0.17 2.89 1.50; O 1.53 2.85 0.85; O -1.20 2.01 -2.42; O -1.95 -2.58 1.07; O -1.69 2.98 0.39"}, "cell's_gap_eV": {"r²SCAN": 1.06, "HSE06": 2.11, "DD-PBE0": 2.86, "HISS": 2.98, "HSE06, relaxed": 2.2}, "calculated_static_permittivity_in_the_correction": 14.0, "charges": [{"charge": "+1", "starting_structures": "33", "it_is": "N bonded to an O", "bonds": ["O–N at 1.496 Å"], "its_anions": [{"atom": "O", "its_metals_(and_how_many_O_each_has)": "In at 2.09 Å (5 O), In at 2.29 Å (5 O)", "Bader_charge_e": -0.85}, {"atom": "N", "its_metals_(and_how_many_O_each_has)": "In at 2.15 Å (5 O), In at 2.23 Å (4 O), In at 2.23 Å (5 O)", "Bader_charge_e": -0.89}], "from_the_chosen_site_Å": 0.87, "film's_change": {"furthest_move": "O by 1.47 Å", "move_over_0.5_Å": "2 O", "bonds_broken": "1 In–O", "bonds_made": "1 Zn–O"}, "atoms_within_3.5_Å_xyz": "O 0.68 0.12 0.29; N -0.68 -0.12 -0.29; In 1.84 0.43 -1.42; In -1.77 -0.45 1.54; In -0.78 -1.51 -2.02; In 1.60 -1.62 1.46; In -2.36 1.17 -0.99; O -0.25 -1.57 2.42; O -1.29 1.60 2.22; O 0.91 -0.65 -2.89; O 0.89 2.94 0.46; O 2.68 -1.69 -0.43; O -0.03 -3.12 -0.76; Ga -0.86 2.98 1.08", "its_own_atoms'_wavenumbers_cm⁻¹": [809, 572, 511, 435, 331, 263], "highest_filled_Kohn–Sham_level,_where_it's_over_the_valence_edge_and_lies_at_the_defect,_from_the_conduction_edge_eV": {"r²SCAN": -0.72, "HSE06": -1.62, "DD-PBE0": -2.37, "HISS": -2.45, "HSE06, relaxed": -1.57}, "formation_energy_eV": {"r²SCAN": 5.4, "HSE06": 5.41, "DD-PBE0": 5.76, "HISS": 6.03, "HSE06, relaxed": 5.44}, "of_which_the_images'_correction_in_r²SCAN_eV": 0.1, "to_add_for_a_free_energy_eV": {"against": "1 bar of N₂ and 0.2 bar of O₂", "100 °C": -0.04}}, {"charge": "0", "starting_structures": "8, of which 1 shared their charge with a band, or had no bond to hold it", "its_anions": [{"atom": "N", "its_metals_(and_how_many_O_each_has)": "In at 2.16 Å (5 O), In at 2.18 Å (5 O), In at 2.27 Å (4 O), In at 2.48 Å (4 O)", "Bader_charge_e": -1.2, "spin": 0.67}], "atoms_with_at_least_0.1_of_the_hole's_spin": [{"atom": "N", "its_metals_(and_how_many_O_each_has)": "In at 2.16 Å (5 O), In at 2.18 Å (5 O), In at 2.27 Å (4 O), In at 2.48 Å (4 O)", "Bader_charge_e": -1.2, "spin": 0.67, "is_the_defect's_own_atom": true}, {"atom": "O", "its_metals_(and_how_many_O_each_has)": "In at 2.18 Å (4 O), In at 2.20 Å (5 O), In at 2.23 Å (6 O), In at 2.29 Å (6 O)", "Bader_charge_e": -1.25, "spin": 0.13, "from_the_first_Å": 2.7, "is_the_defect's_own_atom": false}], "from_the_chosen_site_Å": 0.02, "film's_change": {"furthest_move": "O by 0.13 Å"}, "atoms_within_3.5_Å_xyz": "N 0.00 0.00 0.00; In -1.75 1.14 -0.55; In -0.94 -0.50 1.90; In -0.03 -1.56 -1.65; In 2.32 0.48 -0.73; O -2.06 -0.79 -1.55; O 2.57 0.39 1.35; O 1.68 -0.66 -2.36; O -2.92 0.24 0.98; O -0.56 1.53 2.65; O 0.61 -1.59 2.76; O 0.63 -3.20 -0.42; Ga -0.19 2.94 1.51; O 1.51 2.93 0.86; O -1.96 -2.58 1.07; O -1.20 2.06 -2.44", "formation_energy_eV": {"r²SCAN": 4.73, "HSE06": 4.81, "DD-PBE0": 4.82, "HISS": 4.95, "HSE06, relaxed": 4.8}}, {"charge": "−1", "starting_structures": "25", "it_is": "a nitride ion", "its_anions": [{"atom": "N", "its_metals_(and_how_many_O_each_has)": "In at 2.13 Å (5 O), In at 2.15 Å (5 O), In at 2.18 Å (4 O), In at 2.25 Å (4 O)", "Bader_charge_e": -1.53}], "from_the_chosen_site_Å": 0.05, "film's_change": {"furthest_move": "In by 0.12 Å"}, "atoms_within_3.5_Å_xyz": "N 0.00 0.00 0.00; In -1.77 1.03 -0.57; In -0.92 -0.52 1.87; In -0.13 -1.53 -1.54; In 2.11 0.53 -0.59; O 1.63 -0.69 -2.29; O -2.27 -0.88 -1.60; O 2.73 0.34 1.44; O -0.60 1.51 2.68; O -2.99 0.22 1.00; Ga -0.22 2.87 1.49; O 0.60 -1.63 2.79; O 1.50 2.84 0.87; O 0.58 -3.26 -0.40; O -1.27 2.01 -2.45; O -2.00 -2.62 1.09; O -1.74 3.00 0.38", "its_own_atoms'_wavenumbers_cm⁻¹": [594, 533, 427], "highest_filled_Kohn–Sham_level,_where_it's_over_the_valence_edge_and_lies_at_the_defect,_from_the_conduction_edge_eV": {"r²SCAN": -0.53, "HSE06": -1.35, "DD-PBE0": -2.09, "HISS": -2.11, "HSE06, relaxed": -1.42}, "formation_energy_eV": {"r²SCAN": 4.44, "HSE06": 4.22, "DD-PBE0": 3.91, "HISS": 4.07, "HSE06, relaxed": 4.17}, "of_which_the_images'_correction_in_r²SCAN_eV": 0.11, "to_add_for_a_free_energy_eV": {"against": "1 bar of N₂ and 0.2 bar of O₂", "100 °C": -0.05}}], "between_the_charges'_forms_in_r²SCAN_Å": {"+1 and 0": 0.9, "+1 and −1": 0.9, "0 and −1": 0.1}, "levels_from_the_conduction_edge_eV": {"(+1/−1)": {"r²SCAN": -0.48, "HSE06": -0.59, "DD-PBE0": -0.92, "HISS": -0.98, "HSE06, relaxed": -0.63}, "(+1/0)": {"r²SCAN": -0.66, "HSE06": -0.6, "DD-PBE0": -0.93, "HISS": -1.08, "HSE06, relaxed": -0.63}, "(0/−1)": {"r²SCAN": -0.29, "HSE06": -0.59, "DD-PBE0": -0.91, "HISS": -0.88, "HSE06, relaxed": -0.63}}, "those_levels_over_the_valence_edge_eV": {"(+1/−1)": {"r²SCAN": 0.58, "HSE06": 1.51, "DD-PBE0": 1.94, "HISS": 2.0, "HSE06, relaxed": 1.57}, "(+1/0)": {"r²SCAN": 0.4, "HSE06": 1.51, "DD-PBE0": 1.93, "HISS": 1.9, "HSE06, relaxed": 1.57}, "(0/−1)": {"r²SCAN": 0.77, "HSE06": 1.52, "DD-PBE0": 1.95, "HISS": 2.1, "HSE06, relaxed": 1.57}}, "correlation_energy_U,_the_second_electron's_level_less_the_first's_eV": {"r²SCAN": 0.37, "HSE06": 0.01, "DD-PBE0": 0.03, "HISS": 0.21, "HSE06, relaxed": 0.0}, "stablest_of_these_charges_at_the_conduction_edge,_before_any_hop": {"r²SCAN": "−1", "HSE06": "−1", "DD-PBE0": "−1", "HISS": "−1", "HSE06, relaxed": "−1"}, "those_methods_agree_on_it": true, "formation_energy_of_this_site's_bare_vacancy,_before_any_settling_elsewhere,_by_charge_eV": {"+2": {"r²SCAN": 3.59, "HSE06": 3.75, "DD-PBE0": 4.43, "HISS": 4.86, "HSE06, relaxed": 3.83}, "0": {"r²SCAN": 3.6, "HSE06": 3.35, "DD-PBE0": 3.38, "HISS": 3.78, "HSE06, relaxed": 3.35}}, "energy_of_filling_it_from_½N₂,_with_electrons_at_the_conduction_edge_eV": {"from charge 0 to −1": {"r²SCAN": 0.84, "HSE06": 0.87, "DD-PBE0": 0.54, "HISS": 0.29, "HSE06, relaxed": 0.82}, "from charge +2 to −1": {"r²SCAN": 0.85, "HSE06": 0.48, "DD-PBE0": -0.52, "HISS": -0.79, "HSE06, relaxed": 0.34}}, "notes": ["Adding this defect and undoing it lowered the cell by 0.28 eV in r²SCAN, so the search began again from the lower cell, in which the chosen O may have moved, and all values are counted from that."], "note_on_the_runs": "A run of rough relaxations has up to four, with the time of all and the steps of the longest.", "run_times": ["rough r²SCAN relaxations of a search, in our DFT code, 52 runs (174 atoms): 99 to 2,280 s each on 4 vCPUs (AMD EPYC, Intel Xeon).", "relaxations with a learned potential, and not DFT, 4 runs (174 atoms): 7 to 8 s each on one shared H100.", "r²SCAN relaxation and single point, in our DFT code, 4 runs (174 atoms): 189 to 320 s each on 8 vCPUs (AMD EPYC, Intel Xeon).", "single points in HSE06, DD-PBE0, HISS, with the search for lower states, in our DFT code, 4 runs (174 atoms): 46 to 115 s each on one H100.", "HSE06 relaxation and single point, in our DFT code, 4 runs (174 atoms): 25 to 55 s each on one H100.", "r²SCAN force constants by finite differences, in our DFT code, 3 runs (174 atoms): 231 to 479 s each on 8 vCPUs (AMD EPYC).", "the molecule N₂ in each method, with its modes, in our DFT code (2 atoms): 248 s on 8 vCPUs (Intel Xeon).", "the molecule O₂ in each method, in our DFT code (2 atoms): 58 s on one H200.", "rough r²SCAN relaxations of a search, in our DFT code (174 atoms): 11 s on one H200.", "single points in r²SCAN, HSE06, DD-PBE0, HISS, with the search for lower states, in our DFT code (174 atoms): 158 s on one H100.", "single points in HSE06, with the search for lower states, in our DFT code (174 atoms): 43 s on one H100.", "r²SCAN relaxation and single point, in our DFT code (174 atoms): 15 s on one H200."]}